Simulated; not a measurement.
{"formula": "ScAlO3", "space_group": "Pnma", "property": "relaxed structure and ground state", "method": {"name": "r²SCAN", "program": "dft", "in_general": "The crystal is relaxed with density functional theory in a plane-wave PAW code, using r²SCAN, a meta-GGA functional, with spin. DFT starts from a learned potential's guess (PET-MAD or PET-OMat) where that lies near the starting structure, and from the starting structure too where the guess goes far. A few collinear magnetic orders are tried wherever a moment survives, and the relaxation keeps the starting symmetry unless such an order lowers it. All this is at 0 K, for perfectly ordered crystals, without zero-point energy, spin–orbit coupling, a Hubbard U or long-range dispersion forces."}, "values": {"volume_Å3_per_atom": 9.28, "density_g_per_cm3": 4.29, "formation_energy_eV_per_atom": -3.569, "cohesive_energy_eV_per_atom": 6.8, "band_gap_eV": 5.19, "least_direct_gap_eV": 5.36, "magnetic_order": "none"}, "structure": {"cell": {"a": 5.223, "b": 7.211, "c": 4.928}, "sites": [["Sc", "4c", 0.0695, 0.25, 0.4783], ["Al", "4a", 0, 0, 0], ["O", "4c", 0.4555, 0.25, 0.6208], ["O", "8d", 0.1948, 0.5617, 0.6916]], "relaxed_in": "r²SCAN", "starting_structure": "a measured one from the Crystallography Open Database", "before_relaxation": {"space_group": "Pnma", "cell": {"a": 5.231, "b": 7.2, "c": 4.936}, "sites": [["Sc", "4c", 0.0701, 0.25, 0.4794], ["Al", "4a", 0, 0, 0], ["O", "4c", 0.455, 0.25, 0.6201], ["O", "8d", 0.1941, 0.5611, 0.6909]]}}, "measured": ["Measured at 293 K: a = 5.231 Å, b = 7.200 Å and c = 4.936 Å (Yamanaka et al., Journal of Mineralogical and Petrological Sciences 95, 182, 2000; COD 1544886). The relaxed volume is 0.2% smaller. In the measured cell, the relaxed fractional coordinates put every atom within 0.01 Å of its measured place."], "notes_on_the_results": {"notes": ["Relaxed ScAlO₃: space group Pnma, 20 atoms in the primitive cell, 9.28 Å³ per atom, 4.29 g/cm³", "Neighbours: Sc has 8 O at 2.06 to 2.57 Å [1 more O at 3.01 Å]. Al has 6 O (2 at 1.88 and 4 at 1.91 Å) [AlO₆ octahedron]. O1 has 2 Al at 1.91 Å and 2 Sc at 2.06 and 2.13 Å. O2 has 2 Al at 1.88 and 1.91 Å (143° apart) and 3 Sc (1 at 2.11, 1 at 2.31 and 1 at 2.57 Å). The shortest Sc–Al distance is 2.88 Å, Sc–Sc 3.45 Å and Al–Al 3.59 Å.", "Formation energy: −3.569 eV per atom, from hcp Sc (space group P6_3/mmc, ferromagnetic in r²SCAN, unlike the real metal; the moments lower it by about 40 meV per atom), fcc Al (space group Fm-3m) and O₂ molecules.", "Magnetism: no moments survive from a start with parallel spins.", "Band gap (r²SCAN): 5.19 eV, indirect, from Γ to a point near k = (0, 0, 0.43). The least direct gap is 5.36 eV, at Γ. Here k is in the reciprocal axes of the conventional cell."]}, "run_times": {"this_calculation": ["r²SCAN single point, 2 runs (20 atoms): 27 s (216 k-points) and 29 s (72 k-points, spin-polarised) on 4 vCPUs.", "r²SCAN relaxation (20 atoms, 72 k-points, 7 steps): 18 s on 16 vCPUs (AMD EPYC).", "r²SCAN single point with band energies (20 atoms, 72 k-points, bands at 91 k-points): 5 s on 16 vCPUs (AMD EPYC).", "r²SCAN single point with band energies (20 atoms, 72 k-points, bands at 30 k-points): 24 s on 4 vCPUs (Intel Xeon).", "Together these used 11 vCPU-minutes."]}}